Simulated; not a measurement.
{"formula": "AgNiRuF6", "space_group": "P-31c", "property": "Mössbauer parameters", "of": {"nucleus": "99Ru"}, "method": {"name": "r²SCAN", "program": "dft", "known_error": "In our tests its isomer shifts missed 11 measured ones by 0.06 mm/s on average, of a range of 1.9."}, "notes": ["Those differ slightly, which adds to the error of any difference between the runs, and can by itself fail a check.", "The parameters are for atoms at rest. Velocities are for the γ ray of 89.4 keV. They are calculated without the U, on the structure and in the magnetic order that r²SCAN+U gave. The coupling is eQVzz, for the excited level's tabulated quadrupole moment Q of +231 mb (Stone, IAEA, INDC(NDS)-0833, 2021).", "The hyperfine field rests on the calculated magnetic order, leaves out its orbital and dipolar parts, which can be as large, and isn't given as a value. In our tests on two oxides, with parallel spins, it was 0.9 and 2.9 times the measured one.", "The isomer shift is against Ru metal, from the density at the nucleus by a straight line that is fitted to the measured shifts of 11 sites. Four of those are complex ions, which we calculated in salts of our own choice. We haven't compared this nucleus's calculated couplings with measured ones.", "The gradients are those of the magnetic state, whose order, uneven filling of the orbitals or slight distortion can give a site a gradient or an asymmetry that the structure's symmetry forbids.", "The gradient at Ru depends on how its open d shell is filled, which spin–orbit coupling, left out here, can change. In our tests on four salts of Fe with nearly degenerate d orbitals, the splittings were mostly 1.6 to 3 times too large.", "The remaining notes are on the crystal's structure and ground state.", "r²SCAN+U can choose the wrong magnetic order, or give one to a crystal that really has none."], "caution": "The crystal's structure or ground state is in some doubt; see the notes after the results.", "values": {"sites": {"Ru": {"isomer_shift_mm_per_s": -0.77, "quadrupole_coupling_mm_per_s": 1.4, "Vzz_1e21_V_per_m2": 18.1, "asymmetry": 0, "Vzz_axis": "along c", "contact_hyperfine_field_T": null}}}, "structure": {"cell": {"a": 5.315, "c": 10.381}, "sites": [["Ag", "2b", 0, 0, 0], ["Ni", "2c", "1/3", "2/3", 0.25], ["Ru", "2d", "2/3", "1/3", 0.25], ["F", "12i", 0.0012, 0.3558, 0.6485]], "relaxed_in": "r²SCAN+U (U = 2.4 eV on Ni)", "starting_structure": "a calculated one from the Alexandria database"}, "ground_state": {"method": "r²SCAN+U", "program": "dft", "energy_above_hull_meV_per_atom": 56, "magnetic_order": "ferromagnetic", "kind_of_order_is_decided_in_this_method": false}, "notes_on_the_results": {"notes": ["At Ru the calculation gives a contact hyperfine field of −21.6 T, counted as positive along the crystal's net spin moment.", "By Löwdin's projections, Ru's d orbitals hold 6.23 electrons, and dxy + dx²−y² − (dxz + dyz)/2 − dz² is +0.40, with z along the axis of Vzz. These counts move charge from anions to cations, so they compare only between sites with like neighbours, and to about 0.03 electron. A positive imbalance makes Vzz more positive, but uneven p orbitals, which aren't counted, often outweigh it.", "The remaining notes are on the crystal's structure and ground state.", "The magnetic order is undecided, since the lowest states are too close to rank with confidence.", "The gap depends on the order: in r²SCAN+U and on the same k-points, another state, with opposed spins and no net moment, has a gap that is 0.06 eV wider.", "The crystal has moments on Ru, which has no U, and in our tests on such compounds the gap in r²SCAN+U was typically a third of HSE06's.", "The ground state leaves out spin–orbit coupling, which is strong on Ru, and can change or remove the moments, and with them the order and any gap."]}, "run_times": {"this_property": ["r²SCAN single point (18 atoms, 48 k-points, spin-polarised): 17 s on 4 vCPUs (AMD EPYC).", "r²SCAN single point (18 atoms, 196 k-points, spin-polarised): 15 s on 16 vCPUs (AMD EPYC).", "r²SCAN single point with electric field gradients (18 atoms, 196 k-points, spin-polarised): 17 s on 16 vCPUs (AMD EPYC).", "r²SCAN single point (18 atoms, 196 k-points, spin-polarised): 23 s on 16 vCPUs (AMD EPYC).", "Together these used 16 vCPU-minutes."]}}